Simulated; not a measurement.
{"formula": "Sr6Y2Al4O15", "space_group": "C2", "property": "point defect", "of": {"defect": "Mg on Al's site", "site": ["Al", "4c", 0.1907, 0.0521, 0.7561]}, "method": {"name": "HSE06 supercell at one k-point, with the atoms held where r²SCAN left them after a search in PBEsol, and corrected for its size", "program": "VASP 6.6.1, with our DFT code for the band gap and the permittivities, and pydefect 0.10.1 for the correction", "known_error": "Only two deep acceptors' levels were checked, which were 0.06 and 0.13 eV deeper than measured; it binds localised holes less deeply than our study in r²SCAN, by up to 2 eV in the widest gaps."}, "notes": ["This Mg has no valence electron left to give once the defect's charge is −1, so at +1 the further holes are on the host's atoms, some of which may have formed a new bond. Only the nearest neighbours are listed, so longer bonds may be left out.", "The remaining notes are on the crystal's structure and ground state.", "The gap in r²SCAN is typically 20 to 30% too narrow, by our tests."], "caution": "Some of these results are doubtful; see the notes after them.", "structure": {"cell": {"a": 17.58, "b": 5.733, "c": 7.697, "beta": 90.75}, "sites": [["Sr", "2a", 0, 0, 0], ["Sr", "2b", 0, 0.9351, 0.5], ["Sr", "4c", 0.1591, 0.5644, 0.9671], ["Sr", "4c", 0.1733, 0.5451, 0.5042], ["Y", "4c", 0.157, 0.0404, 0.2463], ["Al", "4c", 0.0131, 0.5004, 0.2267], ["Al", "4c", 0.1907, 0.0521, 0.7561], ["O", "2a", 0, 0.5037, 0], ["O", "4c", 0.0432, 0.2159, 0.272], ["O", "4c", 0.0706, 0.6136, 0.6918], ["O", "4c", 0.0883, 0.7039, 0.2589], ["O", "4c", 0.1371, 0.0324, 0.9481], ["O", "4c", 0.1592, 0.0398, 0.5372], ["O", "4c", 0.2399, 0.3199, 0.7667], ["O", "4c", 0.2393, 0.3293, 0.2269]], "relaxed_in": "r²SCAN", "starting_structure": "a calculated one from the Materials Project"}, "values": {"host_band_gap_eV": 5.72, "stable_charges": [1, -1], "transition_levels": [{"charges": "+1/-1", "above_valence_band_eV": 1.07, "below_conduction_band_eV": 4.66}]}, "ground_state": {"method": "r²SCAN", "program": "our DFT code", "energy_above_hull_meV_per_atom": 0, "magnetic_order": "none"}, "notes_on_the_results": {"notes": ["Charges from +3 to −1 were calculated, in a supercell of 81 atoms whose images lie 9.6 Å apart. There, at one k-point, VASP relaxed 13 defect structures with PBEsol, and then, with r²SCAN, the best at each charge that the defect held. A relaxation stops, often at its first step in the second functional, once it is predicted to gain under 4 meV more in the first or 8 meV in the second, and that gain is counted. One that runs out of steps may have up to 50 meV left. The size correction (after Kumagai and Oba) uses a static permittivity of 12 to 21 by axis. Of two sites it is on the one that is lowest at a charge of −1, by 0.24 eV in PBEsol. Its other charges were started only there, and on another site its levels may differ.", "VASP then ran HSE06 on four of the defect's structures and on the perfect cell, with the atoms held. Those are the states that were stable in r²SCAN or might become so, and the hybrid hasn't tested any other charge. The valence-band top is the perfect cell's highest level, moved by r²SCAN's step from its k-point to the true top, and the gap of 5.7 eV is HSE06's by our DFT code.", "As the Fermi level rises through the gap, the defect's charge goes from +1 to −1. (+1/−1) lies 1.07 eV above the valence-band top and 4.66 eV below the conduction-band bottom. It takes more than one electron at once (negative U), and there the charge 0 lies 0.24 eV higher.", "Counting from the valence-band top, the study from r²SCAN's energies, in the same gap, has (+1/0) unsettled at 0.71 eV; (0/−1) at 1.34 eV.", "At a charge of −1, it has 4 O at 1.90 to 1.95 Å, where Al had 4 O at 1.77 Å. At a charge of +1, it has 4 O at 1.88 to 2.16 Å, where Al had 4 O at 1.77 Å, and lies 0.6 Å off the site, and 2 O atoms have moved 0.7 to 0.8 Å off their sites.", "The study in r²SCAN traps a hole 1.34 eV from the valence-band top, at a charge of 0. Methods can differ by half an eV or more on such a carrier, even on one structure.", "HSE06 often makes so wide a gap too narrow, by a few tenths of an eV or, in the widest, by over 2 eV, so levels may lie further from one edge or both than is given, and one just inside the true gap may be missed."]}, "run_times": {"this_property": ["Our DFT code, r²SCAN single point (27 atoms, 24 k-points): 18 s on 4 vCPUs (Intel Xeon).", "Our DFT code, HSE06 single point with band energies (27 atoms, 15 k-points, bands at 3 k-points): 6.9 min on 16 vCPUs (Intel Xeon).", "Our DFT code, r²SCAN single point with band energies (27 atoms, 50 k-points, bands at 4 k-points): 35 s on 16 vCPUs (Intel Xeon).", "Our DFT code, r²SCAN DFPT Γ-point phonons, permittivity and Born charges with their ground state (27 atoms, 24 k-points, 48-point k-mesh for the field's response in a reduced basis): 33 min on 16 vCPUs (Intel Xeon).", "pydefect, finite-size charge corrections, 24 runs: 2 to 4 s each on 4 vCPUs, summing to 56 s.", "Its runs, timed or not, include those on the perfect crystal, and the semilocal search for the defect's structures."]}}